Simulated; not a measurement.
{"formula": "K2NaV3F12", "space_group": "R-3", "property": "band gap", "method": {"name": "HSE06, without phonons or spin–orbit coupling", "program": "dft", "known_error": "In our tests on 44 magnetic insulators of 3d metals, HSE06 missed the measured gap, mostly an edge of absorption, by 0.7 eV on average, and was usually too wide."}, "notes": ["Excitations within a partly filled d shell can absorb light far below this gap.", "Coordinates of k are in the reciprocal axes of the conventional cell.", "The remaining notes are on the crystal's structure and ground state.", "r²SCAN+U can choose the wrong magnetic order, or give one to a crystal that really has none.", "With a U, an order of the d orbitals can distort a crystal far more than it really does."], "caution": "The crystal's structure or ground state is in some doubt; see the notes after the results.", "structure": {"cell": {"a": 7.451, "c": 17.148}, "sites": [["K", "6c", 0, 0, 0.3725], ["Na", "3a", 0, 0, 0], ["V", "9d", 0.5, 0, 0.5], ["F", "18f", 0.0071, 0.5027, 0.3902], ["F", "18f", 0.0734, 0.5412, 0.8298]], "relaxed_in": "r²SCAN+U (U = 1 eV on V)", "starting_structure": "a calculated one from the Alexandria database"}, "values": {"band_gap_eV": 3.23, "gap_type": "direct", "valence_top_at": "zone-boundary point k = (0, 0, 1.5)", "conduction_bottom_at": "zone-boundary point k = (0, 0, 1.5)", "least_direct_gap_eV": 3.23, "sizes_of_the_largest_moments_within_atomic_spheres_μB": {"V": 1.51}}, "ground_state": {"method": "r²SCAN+U", "program": "dft", "energy_above_hull_meV_per_atom": 32, "band_gap_eV": 1.74, "magnetic_order": "ferromagnetic", "kind_of_order_is_decided_in_this_method": false}, "notes_on_the_results": {"notes": ["Both edges belong to the majority spin.", "The remaining notes are on the crystal's structure and ground state.", "The crystal's structure is within 0.1 Å of space group R-3m.", "The crystal's relaxation began in space group R-3m with 18 atoms in the primitive cell, and didn't keep that symmetry.", "The magnetic order is undecided, since the lowest states are too close to rank with confidence."]}, "run_times": {"this_property": ["HSE06 single point with band energies (18 atoms, 3×3×3 k-mesh, bands at 3 k-points, spin-polarised): 54 s on 16 vCPUs (Intel Xeon)."]}}